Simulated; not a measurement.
{"reaction": "[Cu(H₂O)₆]²⁺ + C₂H₃N₃ ⇌ [Cu(C₂H₃N₃)(H₂O)₅]²⁺ + H₂O", "what": "Binding of C₂H₃N₃, to give Cu(II) with 1 × 1,2,3-triazole, at a net charge of +2", "ligand": {"name": "1,2,3-triazole", "as_a_neutral_molecule": "C₂H₃N₃", "SMILES_without_its_movable_protons,_and_with_its_donors_numbered": "c1c[n-:1][n:2][n:3]1"}, "about": "An equilibrium in water at 25 °C and infinite dilution, of the sort that decides what wet etches, cleans and polishes dissolve and keep in solution. A complex here has one central atom, and is given in its lowest form found, with whatever number of bound waters that has. Ions and ligands are crossed to fill series, so many of these species would really precipitate, polymerise or react further, or form too slowly to be seen, and none of that is considered.", "series": ["Binding of C₂H₃N₃, to give M(II) with 1 × 1,2,3-triazole, at a net charge of +2", "Binding of L, with a charge of 0, to give Cu(II) with 1 × L, at a net charge of +2", "Binding of C₂H₃N₃, to give Cu(II) with n × 1,2,3-triazole, at a net charge of +2"], "method": {"solvent": "There are two models of the water, both inside a continuum. The fuller one gives each solute 12 explicit outer waters, beyond any that are bound to its centre. The other has no outer waters. The continuum has no hydrogen bonds, and hydrates small or highly charged ions too weakly, so without outer waters a reaction that neutralises charge is often too favourable by many powers of ten.", "structures": "The learned potential OrbMol-v2, with a cheap continuum and corrections from DFT, searched the number of bound waters, the donors, the protons' places, the shape and the conformation. The lowest forms were then relaxed in B3LYP-D4 by PySCF, in C-PCM water with SMD's radii, with def2-SVP on H to F, def2-TZVP on heavier atoms (less the main groups' f functions), and diffuse functions on N, chalcogens and halogens. They were ranked by their free energy in ωB97M-V, the main method, less 8 kJ/mol for each bound water, which is our estimate of its gain from outer waters. The lowest was given outer waters, as were any close second and any likely form with one or two more bound waters, which may last only among outer ones. The lowest of those was then taken, by that method and the potential's vibrations, or by DFT's own where those were in doubt. It's used in every method. The model with no outer waters uses the form from which that cluster was begun, which needn't be its own lowest. Except under its clusters, a species is described below as it is with no outer waters.", "outer_waters": "The learned potential searched about 250 arrangements of the outer waters on that form, and B3LYP-D4 relaxed the whole of the likeliest cluster in which the solute keeps its protons and ligands. Its vibrations are from one-sided differences of DFT's forces, less the potential's estimate of their anharmonic error. A solute X has the chemical potential of X(H₂O)₁₂, less that of (H₂O)₁₂ at a twelfth of the liquid's concentration. One minimum so stands for the liquid's many arrangements. Bound waters may come off as it relaxes, which leaves more than 12 outer ones, and those further ones are subtracted at water's own chemical potential. The solute's conformation isn't searched again among the waters, so it may keep an inner hydrogen bond that they would really open. A free ligand, or an ion with only water's ligands, usually has the mean of two or three independent searches. Any CCSD(T) value with outer waters is ωB97M-V's, plus what CCSD(T) changes in the reaction without them, in which each proton is for this counted as H₃O⁺ less H₂O. There is none if a species has another form among the waters.", "free_energies": "All methods share the terms for nuclear motion: a rigid rotor with B3LYP-D4's unscaled harmonic vibrations, from differences of its forces, with Grimme's free-rotor entropy for modes under about 100 cm⁻¹. Small imaginary wavenumbers, which waters' nearly free turns often give, count as real. The terms include the spin's multiplicity and the symmetry number, which for a complex and its clusters is that of its donors on the nearest ideal polyhedron, halved if it's chiral and its ligand isn't. A linear complex has the whole molecule's, if that is larger. Other forms, conformers and orbital degeneracy aren't counted. Solutes are at 1 mol/L, and water is the pure liquid.", "energies": "Final energies are single points by PySCF, in the def2-TZVPD basis with density fitting, in SMD's continuum of water at 25 °C, with SMD18's radii for Br and I and at least 2 Å for each metal. Elements past Kr have def2's scalar-relativistic core potentials, and there is no other relativity, no spin–orbit coupling and no counterpoise correction. The second continuum is C-PCM, with 1.2 times the van der Waals radii (1.32 Å for H, and at least 2.4 Å for metals) and no surface tensions. The values in a vacuum are on the same structures. There most ions with two or more negative charges don't bind their last electrons, which only the basis holds in. Open shells are unrestricted. Several fillings of the centre's open shell were tried where its levels lie close.", "water": "With outer waters, a water molecule's chemical potential is the step from (H₂O)₁₂ to (H₂O)₁₃, by the means of about 16 searches of each. Without them, it's that of one molecule in the continuum, at 55.34 mol/L.", "properties": "Charges, spins and Wiberg's bond orders are of ωB97M-V's orbitals in SMD, in intrinsic atomic orbitals that are built on the free atoms' Hartree–Fock orbitals. The frontier levels are that calculation's too, where the lowest empty one is often a diffuse state, and the dipole is about the centre of mass.", "tests": "Of 464 species that were searched again with twice the starts, 13 came out over 14 kJ/mol lower with outer waters, which is 2.5 powers of ten in a constant, and 13 as much higher. The largest fall was 25 kJ/mol. Of 925 searches of outer waters on ions that had several, 1 ended over 25 kJ/mol above their middle one, or the lower of two. Such a stray is left out, but wouldn't be noticed in a complex with a ligand, which nearly always has only one. In 189 reactions with no outer waters, ωB97M-V/def2-QZVPPD was 2.9 kJ/mol from the main method on average (4.2% of their free energies' mean size). In 189 reactions with no outer waters, ωB97M-V by Psi4 was 0.9 kJ/mol from the main method on average (1.3% of their free energies' mean size).", "runs": "The runs below include those on rival forms, whose warnings needn't apply to the forms that are used."}, "results": [{"model": "with 12 outer waters", "equation": "[Cu(H₂O)₆]²⁺ + C₂H₃N₃ ⇌ [Cu(C₂H₃N₃)(H₂O)₅]²⁺ + H₂O", "known_error": "Against 553 binding constants that were measured, or follow from measured constants, ωB97M-V's values with 12 outer waters were 2.5 powers of ten off on average (50% of their mean size), with a mean error of +1.8. The other methods' average misses were: PBE0-D3(BJ) 3.3, r²SCAN-D4 2.9, CCSD(T) 2.5 (on 131). Between like-charged cases that differ only in the ion or the ligand, the 2741 changes were off by 67% of their measured mean size, and 92% of the 1754 of a power of ten or more had the right sign. Within one oxidation state, the 2708 changes were off by 67% of their measured mean size, and 92% of the 1736 of a power of ten or more had the right sign. The check of ωB97M-V, whose marks were 2 powers of ten, 50% and 85%, was missed. For the 270 with a ligand that we class, like this one, as binding by one donor, the mean error was +0.3, with a standard deviation of 1.9. For the 78 with this case's charges, the mean error was +2.4, with a standard deviation of 1.8. For the 59 with this ion, the mean error was +2.8, with a standard deviation of 2.0. Too few have this ligand to give an error for those.", "scatter": "Independent searches of one solute's outer waters scatter by about 6 kJ/mol, which here is a standard deviation of about 1.3 in the value.", "log₁₀ K of binding": {"ωB97M-V": 2.9, "PBE0-D3(BJ)": 2.8, "r²SCAN-D4": 2.9}, "agreement": "The 3 methods agree in sign, and span 0.1, or 3% of ωB97M-V's value. They share the structures and the model of the water, whose errors aren't in that spread."}, {"model": "with no outer waters", "equation": "[Cu(H₂O)₆]²⁺ + C₂H₃N₃ ⇌ [Cu(C₂H₃N₃)(H₂O)₅]²⁺ + H₂O", "known_error": "Against 553 binding constants that were measured, or follow from measured constants, ωB97M-V's values with no outer waters were 9.3 powers of ten off on average (185% of their mean size), with a mean error of +9.3. The other methods' average misses were: PBE0-D3(BJ) 10.0, r²SCAN-D4 10.1, LC-ωPBE-D3(BJ) 10.4, CCSD(T) 9.1 (on 188). Between like-charged cases that differ only in the ion or the ligand, the 2741 changes were off by 121% of their measured mean size, and 93% of the 1754 of a power of ten or more had the right sign. Within one oxidation state, the 2708 changes were off by 120% of their measured mean size, and 93% of the 1736 of a power of ten or more had the right sign. The check of ωB97M-V, whose marks were 2 powers of ten, 50% and 85%, was missed. For the 270 with a ligand that we class, like this one, as binding by one donor, the mean error was +6.9, with a standard deviation of 5.1. For the 78 with this case's charges, the mean error was +4.3, with a standard deviation of 3.5. For the 59 with this ion, the mean error was +9.6, with a standard deviation of 5.4. Too few have this ligand to give an error for those.", "log₁₀ K of binding": {"ωB97M-V": 3.5, "PBE0-D3(BJ)": 4.3, "r²SCAN-D4": 4.3, "LC-ωPBE-D3(BJ)": 5.0}, "agreement": "The 4 methods agree in sign, and span 1.5, or 43% of ωB97M-V's value. They share the structures and the model of the water, whose errors aren't in that spread.", "in_another_continuum": {"ωB97M-V in C-PCM": 4.9}}], "free_energy's_parts_kJ_per_mol": {"ωB97M-V energy in a vacuum": -157.2, "ωB97M-V SMD solvation": 121.1, "B3LYP-D4 nuclear motion, with spin and symmetry": 16.3, "total with no outer waters": -19.8, "ωB97M-V change to the model with outer waters": 3.1, "total with 12 outer waters": -16.7}, "species": [{"species": "[Cu(H₂O)₆]²⁺", "spin": "doublet", "spins_tried": ["doublet"], "ωB97M-V_⟨S²⟩": 0.751, "coordination_number": 6, "shape": "octahedral", "bonds_to_the_centre": [{"donor": "H₂O", "B3LYP-D4_lengths_Å": [2.022, 2.025, 2.027, 2.028, 2.302, 2.309], "ωB97M-V_bond_orders": [0.18, 0.18, 0.18, 0.18, 0.07, 0.07]}], "ωB97M-V_charges_e": {"Cu": 1.49, "H₂O, on average": 0.09}, "ωB97M-V_spin_on_the_centre": 0.81, "most_positive_proton": {"on": "O", "ωB97M-V_charge_e": 0.442, "B3LYP-D4_bond_length_Å": 0.973}, "ωB97M-V_levels_eV": {"highest filled": -11.1, "lowest empty": -1.126}, "ωB97M-V_dipole_D": 3.8, "ωB97M-V_SMD_solvation_energy_kJ_per_mol": -919.8, "B3LYP-D4_zero_point_energy_kJ_per_mol": 385.2, "B3LYP-D4_symmetric_stretch_of_the_bonds_to_the_centre_cm⁻¹": 373, "symmetry_number": 24, "searched": {"relaxations by the learned potential": 264, "constitutions ranked by DFT": 8, "forms that DFT began to relax": 6}, "other_forms": [{"form": "[Cu(H₂O)₅]²⁺", "spin": "doublet", "shape": "square pyramidal", "donors": {"H₂O": 5}, "free_energy_above_it_with_no_outer_waters_kJ_per_mol": {"ωB97M-V": 5.5, "PBE0-D3(BJ)": 2.9, "r²SCAN-D4": 5.8, "LC-ωPBE-D3(BJ)": -0.2}}, {"form": "[Cu(H₂O)₄]²⁺", "spin": "doublet", "shape": "square planar", "donors": {"H₂O": 4}, "free_energy_above_it_with_no_outer_waters_kJ_per_mol": {"ωB97M-V": 33.1, "PBE0-D3(BJ)": 29.0, "r²SCAN-D4": 35.6, "LC-ωPBE-D3(BJ)": 23.6}}], "its_clusters_with_outer_waters": [{"hydrogen_bonds_given_to_the_outer_waters": 12, "hydrogen_bonds_taken_from_them": 5, "ωB97M-V_charge_on_them_e": 0.58, "B3LYP-D4_bonds_to_the_centre_Å": {"H₂O": [2.018, 2.023, 2.03, 2.035, 2.403, 2.435]}, "ωB97M-V_chemical_potential_less_that_with_no_outer_waters_kJ_per_mol": -25.5}, {"hydrogen_bonds_given_to_the_outer_waters": 12, "hydrogen_bonds_taken_from_them": 4, "ωB97M-V_charge_on_them_e": 0.6, "B3LYP-D4_bonds_to_the_centre_Å": {"H₂O": [1.963, 1.994, 2.066, 2.082, 2.33, 2.508]}, "ωB97M-V_chemical_potential_less_that_with_no_outer_waters_kJ_per_mol": -27.8}, {"hydrogen_bonds_given_to_the_outer_waters": 12, "hydrogen_bonds_taken_from_them": 4, "ωB97M-V_charge_on_them_e": 0.62, "B3LYP-D4_bonds_to_the_centre_Å": {"H₂O": [2.004, 2.019, 2.022, 2.033, 2.425, 2.428]}, "ωB97M-V_chemical_potential_less_that_with_no_outer_waters_kJ_per_mol": -25.9}]}, {"species": "C₂H₃N₃", "spin": "singlet", "the_ligands'_movable_protons_are_on": {"ring N (like atom 1)": 1}, "most_positive_proton": {"on": "N", "ωB97M-V_charge_e": 0.379, "B3LYP-D4_bond_length_Å": 1.021}, "ωB97M-V_most_negative_donor's_charge_e": -0.29, "ωB97M-V_levels_eV": {"highest filled": -9.807, "lowest empty": 1.393}, "ωB97M-V_dipole_D": 6.31, "ωB97M-V_SMD_solvation_energy_kJ_per_mol": -44.7, "B3LYP-D4_zero_point_energy_kJ_per_mol": 155.2, "symmetry_number": 1, "searched": {"relaxations by the learned potential": 132, "constitutions ranked by DFT": 2, "forms that DFT began to relax": 2}, "other_forms": [{"form": "C₂H₃N₃", "spin": "singlet", "the_ligands'_movable_protons_are_on": {"ring N (like atom 2)": 1}, "free_energy_above_it_with_no_outer_waters_kJ_per_mol": {"ωB97M-V": -2.3, "PBE0-D3(BJ)": -2.4, "r²SCAN-D4": -1.6, "LC-ωPBE-D3(BJ)": -3.5}}], "forms_compared_with_outer_waters": {"about": "Each is from its own search, and as DFT left it. Their free energies are by ωB97M-V and the learned potential's vibrations, and are unsure by about 10 kJ/mol. ", "forms": [{"form": "C₂H₃N₃", "spin": "singlet", "the_ligands'_movable_protons_are_on": {"ring N (like atom 1)": 1}, "free_energy_kJ_per_mol": 0}, {"form": "C₂H₃N₃", "spin": "singlet", "the_ligands'_movable_protons_are_on": {"ring N (like atom 2)": 1}, "free_energy_kJ_per_mol": 6}]}, "its_clusters_with_outer_waters": [{"hydrogen_bonds_given_to_the_outer_waters": 1, "hydrogen_bonds_taken_from_them": 2, "ωB97M-V_charge_on_them_e": -0.08, "ωB97M-V_chemical_potential_less_that_with_no_outer_waters_kJ_per_mol": 9.2}, {"hydrogen_bonds_given_to_the_outer_waters": 1, "hydrogen_bonds_taken_from_them": 2, "ωB97M-V_charge_on_them_e": -0.08, "ωB97M-V_chemical_potential_less_that_with_no_outer_waters_kJ_per_mol": 14.7}, {"hydrogen_bonds_given_to_the_outer_waters": 1, "hydrogen_bonds_taken_from_them": 3, "ωB97M-V_charge_on_them_e": -0.08, "ωB97M-V_chemical_potential_less_that_with_no_outer_waters_kJ_per_mol": 14.5}]}, {"species": "[Cu(C₂H₃N₃)(H₂O)₅]²⁺", "spin": "doublet", "spins_tried": ["doublet"], "ωB97M-V_⟨S²⟩": 0.751, "coordination_number": 6, "shape": "octahedral", "opposite_each_other": ["H₂O and H₂O", "H₂O and H₂O", "H₂O and ring N (like atom 1) of C₂H₃N₃"], "bonds_to_the_centre": [{"donor": "ring N (like atom 1) of C₂H₃N₃", "B3LYP-D4_lengths_Å": [1.985], "ωB97M-V_bond_orders": [0.26]}, {"donor": "H₂O", "B3LYP-D4_lengths_Å": [2.017, 2.079, 2.08, 2.313, 2.315], "ωB97M-V_bond_orders": [0.18, 0.15, 0.15, 0.07, 0.07]}], "ωB97M-V_charges_e": {"Cu": 1.45, "C₂H₃N₃": 0.19, "H₂O, on average": 0.07}, "ωB97M-V_spin_on_the_centre": 0.79, "the_ligands'_movable_protons_are_on": {"ring N (like atom 1)": 1}, "most_positive_proton": {"on": "O", "ωB97M-V_charge_e": 0.442, "B3LYP-D4_bond_length_Å": 0.973}, "ωB97M-V_levels_eV": {"highest filled": -10.513, "lowest empty": -1.016}, "ωB97M-V_dipole_D": 2.03, "ωB97M-V_SMD_solvation_energy_kJ_per_mol": -812.7, "B3LYP-D4_zero_point_energy_kJ_per_mol": 481.9, "symmetry_number": 4, "searched": {"relaxations by the learned potential": 176, "constitutions ranked by DFT": 19, "forms that DFT began to relax": 9}, "other_forms": [{"form": "[Cu(C₂H₃N₃)(H₂O)₄]²⁺", "spin": "doublet", "shape": "square pyramidal", "donors": {"ring N (like atom 1) of C₂H₃N₃": 1, "H₂O": 4}, "the_ligands'_movable_protons_are_on": {"ring N (like atom 1)": 1}, "free_energy_above_it_with_no_outer_waters_kJ_per_mol": {"ωB97M-V": 8.6, "PBE0-D3(BJ)": 5.8, "r²SCAN-D4": 9.1, "LC-ωPBE-D3(BJ)": 2.9}}, {"form": "[Cu(C₂H₃N₃)(H₂O)₃]²⁺", "spin": "doublet", "shape": "square planar", "donors": {"ring N (like atom 1) of C₂H₃N₃": 1, "H₂O": 3}, "the_ligands'_movable_protons_are_on": {"ring N (like atom 1)": 1}, "free_energy_above_it_with_no_outer_waters_kJ_per_mol": {"ωB97M-V": 27.9, "PBE0-D3(BJ)": 22.9, "r²SCAN-D4": 29.6, "LC-ωPBE-D3(BJ)": 18.1}}], "B3LYP-D4_harmonic_wavenumbers_cm⁻¹": "26i 28 40 51 72 89 90 102 108 110 113 125 139 153 170 189 195 215 217 236 294 321 345 352 383 425 431 489 531 540 628 647 659 672 714 740 820 919 975 1002 1094 1109 1197 1245 1341 1409 1476 1560 1571 1577 1580 1583 1584 3293 3309 3559 3656 3730 3741 3762 3762 3787 3802 3814 3839 3839", "B3LYP-D4_atoms_Å": "Cu 0.000 0.000 0.000; C 3.592 1.707 1.204; C 2.910 0.698 0.555; N 1.587 0.984 0.675; N 1.412 2.092 1.348; N 2.618 2.524 1.664; H 4.649 1.900 1.367; H 3.271 -0.180 0.029; O 0.059 0.996 -2.087; O -0.145 -1.240 1.949; O -1.677 -0.954 -0.589; O -1.235 1.529 0.678; O 1.205 -1.491 -0.806; H 2.720 3.389 2.199; H -0.374 1.864 -2.078; H 0.967 1.179 -2.374; H -1.054 -1.474 2.196; H 0.208 -0.775 2.723; H -1.593 -1.923 -0.587; H -1.932 -0.718 -1.497; H -0.695 2.150 1.204; H -1.935 1.212 1.273; H 0.805 -1.906 -1.589; H 1.345 -2.218 -0.175", "its_clusters_with_outer_waters": [{"hydrogen_bonds_given_to_the_outer_waters": 11, "hydrogen_bonds_taken_from_them": 5, "ωB97M-V_charge_on_them_e": 0.47, "B3LYP-D4_bonds_to_the_centre_Å": {"ring N (like atom 1) of C₂H₃N₃": [2.005], "H₂O": [2.016, 2.052, 2.091, 2.347, 2.407]}, "ωB97M-V_chemical_potential_less_that_with_no_outer_waters_kJ_per_mol": -19.5}], "the_first_cluster's_B3LYP-D4_atoms_Å": "Cu 0.000 0.000 0.000; C 3.804 1.583 0.551; C 2.828 1.005 -0.238; N 1.755 0.789 0.563; N 2.012 1.192 1.782; N 3.241 1.670 1.776; H 4.814 1.925 0.342; H 2.830 0.742 -1.291; O 0.095 1.170 -2.033; O -0.207 -1.233 2.056; O -1.777 -0.770 -0.559; O -0.964 1.628 0.890; O 1.014 -1.576 -0.837; H 3.654 2.052 2.663; H -0.823 1.360 -2.342; H 0.538 2.050 -2.020; H -1.001 -1.795 1.965; H -0.395 -0.575 2.756; H -1.962 -1.631 -0.095; H -1.857 -0.939 -1.544; H -0.966 1.524 1.872; H -1.907 1.691 0.595; H 0.964 -1.537 -1.823; H 0.710 -2.478 -0.567; O 0.350 -4.026 0.169; H 0.626 -4.853 -0.252; H 0.935 -3.897 0.959; O 0.719 -0.991 -3.471; H 0.648 -0.069 -3.114; H 1.399 -0.977 -4.161; O -2.071 -1.009 -3.200; H -2.257 -0.055 -3.325; H -1.145 -1.118 -3.503; O -0.268 1.131 3.464; H 0.653 1.275 3.151; H -0.360 1.599 4.307; O 1.008 3.749 -1.991; H 1.897 4.049 -2.233; H 0.900 3.937 -1.021; O -2.461 1.798 -2.916; H -2.921 1.843 -2.053; H -2.166 2.718 -3.124; O -3.386 1.427 -0.285; H -4.259 1.424 0.135; H -3.098 0.488 -0.347; O -1.304 4.239 -3.447; H -1.742 5.028 -3.093; H -0.464 4.160 -2.936; O 4.341 2.664 4.092; H 4.236 2.074 4.856; H 3.947 3.505 4.374; O 0.510 3.979 0.641; H -0.058 3.181 0.738; H -0.061 4.727 0.874; O 1.733 -3.145 2.339; H 1.118 -2.371 2.324; H 2.594 -2.789 2.070; O -2.044 -2.991 0.900; H -2.828 -3.554 0.974; H -1.294 -3.569 0.619"}], "run_times": ["a search by a learned potential (OrbMol-v2, with a cheap continuum), with single points by B3LYP-D4 in C-PCM water in PySCF, 3 runs (3 to 19 atoms): 18 to 197 s each on 8 vCPUs (AMD EPYC).", "relaxation of the likeliest forms by B3LYP-D4 in C-PCM water, in PySCF (19 atoms): 597 s on 8 vCPUs (AMD EPYC).", "a search by a learned potential (OrbMol-v2, with a cheap continuum), with single points and forces by B3LYP-D4 in C-PCM water in PySCF, 2 runs (19 to 24 atoms): 230 to 935 s each on 8 vCPUs (AMD EPYC, Intel Xeon).", "relaxation of the likeliest forms by B3LYP-D4 in C-PCM water, in PySCF, 2 runs (3 to 8 atoms): 17 to 45 s each on 4 vCPUs (AMD EPYC).", "vibrations by B3LYP-D4 in C-PCM water, in PySCF, 3 runs (3 to 8 atoms): 5 to 70 s each on 4 vCPUs (AMD EPYC).", "def2-TZVPD single points in PySCF, in four functionals in SMD water, and in ωB97M-V also in C-PCM and a vacuum, 11 runs (3 to 24 atoms): 11 to 1,368 s each on 4 vCPUs (AMD EPYC).", "vibrations by B3LYP-D4 in C-PCM water, in PySCF, 6 runs (13 to 24 atoms): 98 to 949 s each on 16 vCPUs (AMD EPYC, Intel Xeon).", "a search of outer waters by a learned potential (OrbMol-v2, with a cheap continuum), 10 runs (44 to 60 atoms): 517 to 1,226 s each on 32 vCPUs (AMD EPYC, Intel Xeon).", "relaxation with outer waters by B3LYP-D4 in C-PCM water, in PySCF, 9 runs (44 to 55 atoms): 475 to 1,263 s each on 16 vCPUs (AMD EPYC).", "vibrations with outer waters by B3LYP-D4 in C-PCM water, in PySCF, 16 runs (44 to 60 atoms): 1,538 to 2,785 s each on 32 vCPUs (AMD EPYC, Intel Xeon).", "def2-TZVPD single points in PySCF, in three functionals in SMD water, 9 runs (44 to 55 atoms): 438 to 1,498 s each on 16 vCPUs (AMD EPYC, Intel Xeon).", "relaxation of the likeliest forms by B3LYP-D4 in C-PCM water, in PySCF (24 atoms): 1,138 s on 16 vCPUs (AMD EPYC).", "relaxation with outer waters by B3LYP-D4 in C-PCM water, in PySCF (60 atoms): 1,461 s on 32 vCPUs (AMD EPYC).", "def2-TZVPD single points in PySCF, in three functionals in SMD water (60 atoms): 1,730 s on 32 vCPUs (AMD EPYC)."]}